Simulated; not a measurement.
{"formula": "Nb4AlC3", "space_group": "P6_3/mmc", "property": "the elastic constants, and the bulk, shear and Young's moduli", "method": {"name": "small strains, starting from the crystal as relaxed in PBE", "program": "our DFT code", "run_in": "PBE", "as_run": ["Our DFT code strained the relaxed crystal, in PBE."], "in_general": "The cell is strained slightly along each independent direction, its atoms are relaxed, and the elastic constants are read from the stresses, in the ground state's own method and magnetic order. The moduli are Hill's means for a dense polycrystal at 0 K. They say how a perfect crystal gives at first, and nothing of when it yields or breaks. Our DFT code, VASP or ABINIT gives the forces and stresses, and our own scripts fit the constants to them. Outside our DFT code they also relax the atoms, and they correct VASP's stress for its cutoff."}, "notes": ["Our DFT code strained the relaxed crystal, in PBE."], "caution": "Some of these results are doubtful; see the notes after them.", "structure": {"cell": {"a": 3.148, "c": 24.308}, "sites": [["Nb", "4e", 0, 0, 0.1568], ["Nb", "4f", "1/3", "2/3", 0.0551], ["Al", "2c", "1/3", "2/3", 0.25], ["C", "2a", 0, 0, 0], ["C", "4f", "1/3", "2/3", 0.6083]], "relaxed_in": "PBE", "starting_structure": "a calculated one from the Materials Project"}, "values": {"bulk_modulus_in_GPa": 216, "shear_modulus_in_GPa": 148, "Young's_modulus_in_GPa": 361}, "notes_on_the_results": {"notes": ["Elastic constants in GPa (atoms relaxed under strains of about 2%, x along a and y in the plane of a and b): C₁₁ = 426, C₁₂ = 123, C₁₃ = 128, C₃₃ = 345, C₄₄ = 160.", "A polycrystal, by Hill's mean: bulk modulus 216 GPa, shear modulus 148 GPa, Young's modulus 361 GPa, Poisson's ratio 0.22.", "A strain moves atoms by up to 0.06 Å, so a constant may depend on the strain's size."]}, "run_times": {"this_calculation": ["Our DFT code, PBE relaxation in a fixed cell for the elastic constants, 5 runs (16 atoms, 1,323 k-points): from 16 s (3 steps) to 75 s (6 steps) on 16 vCPUs, summing to 3.1 min.", "Our DFT code, PBE single point for the elastic constants (16 atoms, 1,323 k-points): 8 s on 16 vCPUs (Intel Xeon).", "Together these used 52 vCPU-minutes."]}}